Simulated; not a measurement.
{"title": "Diffusion of V through HfN, by Hf vacancies", "series": ["Guests in HfN, on the Hf site", "V in conducting nitrides, on a metal's site"], "method": "Plane-wave PAW DFT in our DFT code, in a neutral periodic cell of the ideal crystal, of fixed size, at 0 K, with no zero-point energy or spin–orbit coupling. The learned potential PET-OMat-S 1.0 proposed starting structures, and gives none of the values. r²SCAN relaxed them with quicker settings: a 2×2×2 k-mesh, a smearing of 0.2 eV, coarser grids, larger cores for a host's late metals, and plane waves that fade out around 390 eV. r²SCAN's energies are single points at those structures, on a 6×6×6 mesh (interpolated from a coarser one) with that cutoff at 510 eV and a search for lower electronic and magnetic states, and are extrapolated from a smearing of 0.1 eV to none. PBEsol, RPBE and optB86b-vdW gave single points on the coarse mesh, with spin only where r²SCAN has moments and with those structures stretched to each one's own lattice, and take r²SCAN's correction for the mesh.", "search": "The potential found 3 forms and tried 21 paths between them. r²SCAN then made 4 relaxations, screened the saddles that could matter by single points, and made 2 climbing-image elastic bands, from bent starts. No saddle's vibrations were calculated. The search allows one vacancy, within 5.8 Å of the guest, and at most one host atom on a wrong site, so it leaves out clusters of vacancies. This is diffusion through the perfect lattice, while in a real film grain boundaries are often much faster.", "definitions": "The migration barrier is the highest saddle of the lowest path found on which the guest can travel without end, over the defect's lowest form. The pair has to travel as a whole, so the vacancy must also get round the guest, or leave it and come back. A binding energy is positive where the two attract. The activation energies are the highest saddle over the lone guest on its site, with and without the cost of making the vacancy, and hold at low temperature while few guests are paired. But where a vacancy costs less than the binding energy, most guests on these sites are paired in equilibrium, so the one with equilibrium vacancies counts from the pair, and equals the migration barrier. Clusters aren't allowed for. A guest that prefers another sort of site has to pay that difference too. A removed host atom goes to a reservoir at either of two limits. Each is where the host meets that pure element (hexagonal close-packed Hf; N₂ gas) or, if that comes first, where the other element's vacancies cost nothing. Each method has its own limits, which are named as in r²SCAN. These are outer bounds, which ignore antisites, the host's other compounds and any that the guest would form. A relaxation volume is by how much the defect would swell a free crystal, and directions are on the conventional cell's three axes.", "known_errors": "Against measurements, the main method's activation energies with equilibrium vacancies, taken at a pure element's chemical potential or midway between the two and not at these records' narrower limits, were 51% off on average (2.25 eV, and at worst 101% too high, for Mo in MoSi₂) for 10 cases in TiC, ZrC, NbC, NiAl, MoSi₂, TiSi₂, CoSi₂ and TiN, and 9 were too high. That misses our mark for the values. The other functionals erred alike. The cell's size and the search's limits explain a part. The rest, which wasn't tested, is probably that real samples are off stoichiometry, and diffuse by clusters of defects or along boundaries. So diffusion in a real film may be many decades faster. The barrier wasn't checked apart from the other terms. In tests, a final mesh 1.6 times as dense moved 9 barriers by 0.01 eV on average (0.4% of their size, and 0.03 eV at most), and 21 vacancies' formation energies by 0.03 eV on average (1.4% of their size, and 0.13 eV at most). Cells of twice the size moved 14 barriers by 0.09 eV on average (3.0% of their size, and 0.39 eV at most), and 12 vacancies' formation energies by 0.07 eV on average (2.3% of their size, and 0.29 eV at most). VASP in our DFT code's place moved 7 barriers by 0.01 eV on average (0.3% of their size, and 0.02 eV at most), and 4 vacancies' formation energies by 0.01 eV on average (0.3% of their size, and 0.02 eV at most). The search can miss a lower path or form. Of 53 routes that a test searched again, twice as hard and with other potentials, 4 ended with a saddle or a resting form over 0.1 eV lower, and 2 with one that much higher, by up to 23% of the barrier. Binding energies are less sure in proportion. The denser mesh moved 7 of them by 0.03 eV on average (9% of their size, and 0.06 eV at most), and the larger cells moved 10 by 0.04 eV (10%, and 0.14 eV at most).", "host": {"name": "HfN", "structure": "rock salt", "space_group": "Fm-3m (225)", "r²SCAN lattice constants, Å": [4.526, 4.526, 4.526], "r²SCAN bulk modulus, GPa": 282, "supercell": "128 sites, at least 12.8 Å from their images", "formation energy, eV per atom": {"r²SCAN": -1.88, "PBEsol": -1.88, "RPBE": -1.46, "optB86b-vdW": -1.88}, "r²SCAN mean Bader charges, e": {"Hf": 2.02, "N": -2.02}, "r²SCAN chemical potentials, in eV from the pure elements'": {"Hf-rich (where N vacancies cost nothing)": {"Hf": -0.43, "N": -3.33}, "N-rich (where Hf vacancies cost nothing)": {"Hf": -1.31, "N": -2.44}}}, "values": {"migration barrier, eV": {"r²SCAN": 4.1, "PBEsol": 3.85, "RPBE": 3.5, "optB86b-vdW": 3.77}, "vacancy's formation energy, eV": {"against pure Hf": {"r²SCAN": 1.31, "PBEsol": 2.24, "RPBE": 1.14, "optB86b-vdW": 1.97}, "Hf-rich (where N vacancies cost nothing)": {"r²SCAN": 0.89, "PBEsol": 1.9, "RPBE": 0.77, "optB86b-vdW": 1.66}, "N-rich (where Hf vacancies cost nothing)": {"r²SCAN": 0.0, "PBEsol": 0.0, "RPBE": 0.0, "optB86b-vdW": 0.0}}, "activation energy with equilibrium vacancies, eV": {"Hf-rich (where N vacancies cost nothing)": {"r²SCAN": 4.89, "PBEsol": 5.62, "RPBE": 4.16, "optB86b-vdW": 5.31}, "N-rich (where Hf vacancies cost nothing)": {"r²SCAN": 4.1, "PBEsol": 3.85, "RPBE": 3.5, "optB86b-vdW": 3.77}}, "binding energy of the lowest pair, eV": {"r²SCAN": 0.09, "PBEsol": 0.13, "RPBE": 0.11, "optB86b-vdW": 0.11}, "activation energy at a fixed concentration of vacancies, eV": {"r²SCAN": 4.01, "PBEsol": 3.72, "RPBE": 3.39, "optB86b-vdW": 3.65}, "r²SCAN binding energy of a pair 5.54 Å apart, partly with the quicker settings, eV": -0.08, "the path's highest hop that moves the guest": {"in which": "the guest moves 3.06 Å", "its top over the lowest pair, eV": {"r²SCAN": 3.38, "PBEsol": 3.32, "RPBE": 2.97, "optB86b-vdW": 3.25}}, "directions": "That barrier is for travel in all three dimensions.", "agreement": "r²SCAN, PBEsol, RPBE and optB86b-vdW put the migration barrier from 3.50 to 4.10 eV, a spread of 15% of r²SCAN's value."}, "rates": {"about": "Each is log₁₀ of a rate in s⁻¹, as ν exp(−E/kT) with that functional's energy. ν is 3.4 THz, the frequency in a sine-shaped well of the limiting hop's r²SCAN height, length and mass. That leaves out the entropy and the number of equivalent hops, which can add two or more decades, and an error of 0.1 eV is 0.75 decades at 400 °C.", "one pair's passages over the highest saddle": {"100 °C": {"r²SCAN": -42.8, "PBEsol": -39.4, "RPBE": -34.7, "optB86b-vdW": -38.4}, "400 °C": {"r²SCAN": -18.1, "PBEsol": -16.3, "RPBE": -13.7, "optB86b-vdW": -15.7}, "800 °C": {"r²SCAN": -6.7, "PBEsol": -5.5, "RPBE": -3.9, "optB86b-vdW": -5.2}}}, "the lowest form, in r²SCAN": {"form": "The guest is on a site of Hf, 0.04 Å from its centre. Empty site: Hf (4.6 Å from the guest).", "guest's nearest atoms' distances, Å": {"N": [2.19, 2.22, 2.25, 2.25, 2.25, 2.25]}, "guest's Bader charge, e": 1.42, "guest's Bader volume, Å³": 9.3, "guest's moment, μB": 2.0, "relaxation volume, Å³": -6.1, "atoms around the guest (x y z from it, Å)": "N 2.19 0.00 0.00; N -2.22 0.00 0.00; N 0.05 -2.25 0.00; N 0.05 0.00 2.25; N 0.05 0.00 -2.25; N 0.05 2.25 0.00; Hf -2.20 0.00 -2.24; Hf -2.20 -2.24 0.00; Hf -2.20 0.00 2.25; Hf -2.20 2.25 0.00; Hf 0.04 2.24 -2.24; Hf 0.04 -2.24 2.24; Hf 0.04 -2.24 -2.24; Hf 0.04 2.24 2.24; Hf 2.33 0.00 -2.19; Hf 2.33 -2.19 0.00; Hf 2.33 0.00 2.19; Hf 2.33 2.19 0.00"}, "the highest saddle, in r²SCAN": {"on a hop in which": "an atom of Hf moves 2.99 Å", "that atom's nearest atoms' distances, Å": {"N": [1.96, 2.06, 2.14, 2.24]}, "guest's nearest atoms' distances, Å": {"N": [2.06, 2.11, 2.13, 2.33, 2.43], "Hf": [2.61]}, "guest's Bader charge, e": 1.18, "guest's Bader volume, Å³": 9.7, "guest's moment, μB": 1.24, "relaxation volume, Å³": 1.4, "guest's moment in the other methods, μB": {"PBEsol": 0.0, "RPBE": 0.0, "optB86b-vdW": 0.0}, "atoms around the guest (x y z from it, Å)": "N 0.18 0.22 -2.04; N 0.16 -2.08 0.32; N -2.10 0.19 0.31; N 2.28 0.33 0.37; N 0.24 2.40 0.29; Hf 1.09 1.35 1.95; N -0.05 -0.03 2.76; Hf 0.17 -2.05 -1.95; Hf -2.08 0.20 -1.95; Hf -2.08 -2.04 0.30; Hf 2.42 0.21 -1.94; Hf 2.39 -1.97 0.37; Hf 0.17 2.47 -1.96; Hf -2.03 2.43 0.36; Hf 0.20 -2.11 2.58; Hf -2.14 0.22 2.57"}, "path": {"about": "Energies here are r²SCAN's with the quicker settings, over form A, which is the lowest with the final ones. These hops can be repeated without end, and each round advances the guest by 1.6 Å along [1 0 1] on average.", "forms": {"A": {"energy, eV": 0.0, "form": "The guest is on a site of Hf, 0.04 Å from its centre. Empty site: Hf (4.6 Å from the guest)."}, "B": {"energy, eV": 0.32, "form": "The guest is on a site of Hf, 0.07 Å from its centre. Empty site: Hf (3.1 Å from the guest)."}}, "hops": [{"from": "B", "to": "B", "in which": "an atom of Hf moves 2.99 Å", "top, eV": 4.13}, {"from": "B", "to": "B", "in which": "the guest moves 3.06 Å", "top, eV": 3.41}]}, "run_times": ["r²SCAN relaxation of the perfect supercell, in our DFT code (128 atoms): 129 s on 16 vCPUs (AMD EPYC).", "r²SCAN single points at the full cutoff, on the fine mesh with a search for lower electronic states, and on the coarse mesh, in our DFT code, 5 runs (127 to 128 atoms): 42 to 50 s each on one H100.", "single points in PBEsol, RPBE, optB86b-vdW, in our DFT code, 2 runs (127 to 128 atoms): 206 to 272 s each on 8 vCPUs (AMD EPYC).", "relaxations of a reference crystal or molecule in each functional, in our DFT code, 8 runs (1 to 2 atoms): 8 to 22 s each on 8 vCPUs (AMD EPYC).", "a search for forms and paths with the learned potential PET-OMat-S 1.0, which only proposes structures (127 atoms): 357 s on 8 vCPUs (Intel Xeon).", "a stretch of the search for the lowest path, which is many r²SCAN relaxations and elastic bands, in our DFT code (127 atoms): 178 s on one H100.", "single points in PBEsol, RPBE, optB86b-vdW, in our DFT code, 2 runs (127 to 128 atoms): 35 to 107 s each on one H100.", "a search for single sites' forms with the learned potential PET-OMat-S 1.0, which only proposes structures, 2 runs (127 to 128 atoms): 84 to 274 s each on 4 vCPUs (AMD EPYC, Intel Xeon).", "r²SCAN relaxations of one site, in our DFT code, 2 runs (127 to 128 atoms): 121 to 804 s each on 8 vCPUs (AMD EPYC, AMD EPYC 9755).", "r²SCAN single points at the full cutoff, on the fine mesh with a search for lower electronic states, and on the coarse mesh, in our DFT code (127 atoms): 830 s on 32 vCPUs (Intel Xeon)."]}